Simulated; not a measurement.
{"material": "Tm on BAs(001)", "family": "semiconductors under one contact", "design": {"semiconductor": "BAs", "face": "(001)", "contact": "Tm"}, "name": "Tm on BAs(001)", "semiconductor": "BAs", "semiconductor_face": "(001)", "contact": "Tm", "contact_structure": "hcp", "contact_space_group": "P6_3/mmc", "spin": "none, so any magnetic order is left out", "terminating_element": null, "segregated_element": null, "method": "Periodic cells of alternating semiconductor and contact, each with two interfaces and its own orientation of the contact, which takes the strain. The learned potential PET-MAD chose each cell's endings and arrangement. Our DFT code then relaxed all but the semiconductor's middle in r²SCAN (PAW, 480 eV). A barrier joins r²SCAN's Fermi level to the bulk's HSE06 band edges through the electrostatic potential in that middle, with spin–orbit coupling in the valence edge. It and the interface energy are means of the cell's two interfaces. The interface energy is against the bulk semiconductor and the strained contact, whose strain energy is the learned potential's, at the chemical potentials given, and against the pure element for any added atoms. A relaxation has settled once its forces are under 0.12 eV/Å and the next step promises under 0.03 eV, or once they are under 0.35 eV/Å and two steps have gained under 0.03 eV.", "check_against_measurements": {"summary": "The calculated electron barriers were compared with 84 published values, for cleanly laid metals and a few silicides on 16 semiconductors, and their difference between two semiconductors under one contact was 0.42 eV off (root mean square), or 0.38 eV without two partly finished cases. Diamond, SiC, GaN and ZnO were then set aside, as their barriers had been 0.6 to 1.2 eV off in separate checks of changing the contact, and on the other eleven it was 0.30 eV off, against 0.58 eV for predicting none, with barriers that were 0.16 eV too low on average, and nearly 0.4 eV on ZnS, ZnTe and CdTe. The difference between two contacts on one III–V crystal was worse than predicting none, and so was that between two nitrides or other such compounds on Si or Ge. On Ge, counting a later comparison, six of the seven contacts that were calculated under 0.35 eV measure 0.49 to 0.60. The ordered alloys, InAs, GaSb, AlSb, AlP, BP, BAs, BeTe, CdSe, the polar faces of CdS, compound contacts on any of these but Si and Ge, hole barriers, interface energies and the effect of changing the face are unchecked.", "properties": {"electron barrier": {"bar": "missed, with an error in a change of 0.42 eV, against a bar of 0.40 and 1.50 for predicting no change, once two partly finished cases are counted", "least_change_taken_as_resolved": "0.45 eV"}}, "failed": {"a barrier's change between two contacts on one III–V crystal": "an error in a change of 0.22 eV, against a bar of 0.40 and 0.17 for predicting no change", "a barrier's change between two nitrides or other such compounds on Si or Ge": "an error in a change of 0.36 eV, against a bar of 0.40 and 0.26 for predicting no change"}}, "known_limit": "Where our DFT code holds a lanthanide's 4f shell in the core, it uses pslibrary's PAW files with an added f projector. That projector was set by agreement with VASP, so a repeat in VASP isn't wholly independent.", "notes": ["arsenic's chemical potential is against its layers as r²SCAN relaxed them, which lie much further apart than in grey arsenic", "the 4f electrons of Tm are held in the core, as for a trivalent atom", "every interface is clean and at 0 K; the search lets the outer 3 to 4 Å of each crystal mix, which for a reactive metal can take up most or all of the contact, as that may be only 11 Å thick", "the search is short and can miss the lowest arrangement, and the barriers have no image lowering or band bending", "the k-mesh is shifted to leave out the zone's centre, so states at a band's very edge aren't sampled; a negative barrier means that the Fermi level lies in the band, and its size is rough", "VASP supplied the band edges' small steps from the k-mesh to the true extrema, and the spin–orbit shift", "the learned potential was given Y in place of Tm"], "caution": "Some of these results are doubtful; see the notes after them.", "electron_barrier_eV": 0.99, "hole_barrier_eV": 0.77, "hse06_band_gap_eV": 1.76, "interface_energy_J_per_m2": -1.34, "values_are": "means over the cells", "cells_without_a_result": 0, "barrier_standard_error_eV": 0.14, "barrier_standard_error_is": "from the 0.14 eV by which such a contact's cells usually scatter", "chemical_potentials_against_the_elements_eV": {"B": -0.1, "As": -0.1, "Tm": 0.0}, "cells": [{"contact_face": "(10-11)", "contact_strains_percent": [4.0, -1.9], "area_angstrom2": 68.7, "formula": "As63B54Tm28", "electron_barrier_eV": 0.99, "hole_barrier_eV": 0.77, "interface_energy_J_per_m2": -1.34, "rough_electron_barriers_at_the_semiconductors_upper_and_lower_faces_from_the_field_in_its_middle_eV": [1.05, 0.92], "k_mesh": [4, 4, 1], "largest_force_eV_per_angstrom": 0.078, "relaxation_settled": true, "thickest_mixed_layer_angstrom": 2.1, "contact_atoms": 28, "contact_atoms_over_3.6_angstrom_from_the_semiconductors": 10, "structure_from_the_learned_potential": {"lattice_angstrom": [[-6.769, 0.0, 0.0], [-3.384, -10.154, 0.0], [-3.15, -2.747, 37.383]], "species": ["Tm", "Tm", "Tm", "Tm", "Tm", "Tm", "As", "Tm", "Tm", "Tm", "Tm", "Tm", "As", "As", "As", "As", "As", "As", "B", "B", "B", "B", "B", "B", "As", "As", "As", "As", "As", "As", "B", "B", "B", "B", "B", "B", "As", "As", "As", "As", "As", "As", "B", "B", "B", "B", "B", "B", "As", "As", "As", "As", "As", "As", "B", "B", "B", "B", "B", "B", "As", "As", "As", "As", "As", "As", "B", "B", "B", "B", "B", "B", "As", "As", "As", "As", "As", "As", "B", "B", "B", "B", "B", "B", "As", "As", "As", "As", "As", "As", "B", "B", "B", "B", "B", "B", "As", "As", "As", "As", "As", "As", "B", "B", "B", "B", "B", "B", "As", "As", "As", "As", "As", "As", "B", "B", "B", "B", "B", "B", "As", "As", "As", "As", "As", "As", "Tm", "Tm", "Tm", "Tm", "Tm", "As", "As", "Tm", "Tm", "Tm", "Tm", "Tm", "Tm", "Tm", "Tm", "Tm", "Tm", "Tm", "Tm"], "cartesian_positions_angstrom": [[-2.16, -6.912, -16.433], [-3.882, -3.734, -16.437], [-5.106, -0.382, -16.316], [-5.587, -6.562, -16.028], [-5.153, -10.055, -16.087], [-7.34, -3.215, -16.029], [-3.358, -8.54, -14.49], [-7.251, -8.513, -13.521], [-3.373, -1.927, -13.362], [-3.407, -5.794, -13.169], [-6.762, -1.018, -13.067], [-6.788, -4.988, -12.963], [-5.024, -3.42, -11.473], [-1.708, -3.258, -11.465], [-5.198, -9.839, -11.354], [-8.39, -6.931, -11.35], [-5.174, -7.12, -11.35], [-8.349, -10.04, -11.326], [-6.761, -3.389, -10.244], [-3.384, -10.113, -10.218], [-3.387, -6.814, -10.214], [-3.376, -3.349, -10.19], [-6.777, -6.8, -10.084], [-6.767, -10.119, -10.048], [-3.385, -5.084, -9.033], [-6.772, -1.679, -9.03], [-6.764, -5.062, -8.99], [-3.373, -8.46, -8.942], [-3.375, -1.695, -8.95], [-6.782, -8.455, -8.838], [-1.698, -5.08, -7.807], [-5.069, -5.065, -7.806], [-5.086, -1.68, -7.796], [-1.678, -1.697, -7.79], [-5.062, -8.459, -7.738], [-8.478, -8.458, -7.72], [-5.077, -3.376, -6.599], [-1.688, -3.389, -6.596], [-5.064, -6.75, -6.578], [-1.678, -0.011, -6.569], [-8.471, -6.751, -6.57], [-5.089, -0.008, -6.564], [-6.767, -6.761, -5.387], [-6.767, -3.392, -5.393], [-3.385, -6.752, -5.374], [-3.384, -3.38, -5.396], [-3.383, -0.006, -5.382], [-6.77, -0.008, -5.366], [-6.768, -5.075, -4.188], [-6.769, -1.7, -4.186], [-3.385, -5.067, -4.185], [-3.383, -1.694, -4.19], [-6.767, -8.458, -4.194], [-3.384, -8.456, -4.187], [-5.077, -8.461, -2.992], [-5.077, -5.077, -2.992], [-8.461, -8.461, -2.992], [-8.461, -5.077, -2.992], [-1.692, -1.692, -2.992], [-5.077, -1.692, -2.992], [-5.077, -6.769, -1.795], [-5.077, -3.384, -1.795], [-8.461, -6.769, -1.795], [-1.692, -3.384, -1.795], [-5.077, -10.154, -1.795], [-8.461, -10.154, -1.795], [-6.769, 0.0, -0.598], [-3.384, -6.769, -0.598], [-3.384, 0.0, -0.598], [-6.769, -6.769, -0.598], [-6.769, -3.384, -0.598], [-3.384, -3.384, -0.598], [-3.384, -8.461, 0.598], [-3.384, -5.077, 0.598], [-6.769, -8.461, 0.598], [-6.769, -5.077, 0.598], [-6.769, -1.692, 0.598], [-3.384, -1.692, 0.598], [-5.077, -1.692, 1.795], [-8.461, -8.461, 1.795], [-1.692, -1.692, 1.795], [-5.077, -8.461, 1.795], [-5.077, -5.077, 1.795], [-8.461, -5.077, 1.795], [-5.077, 0.0, 2.992], [-8.461, -6.769, 2.992], [-1.692, 0.0, 2.992], [-5.077, -6.769, 2.992], [-5.077, -3.384, 2.992], [-1.692, -3.384, 2.992], [-3.384, -3.38, 4.185], [-3.385, -0.007, 4.191], [-6.77, -3.382, 4.182], [-6.77, -0.007, 4.189], [-3.385, -6.767, 4.19], [-6.77, -6.769, 4.19], [-3.385, -1.701, 5.4], [-6.77, -8.469, 5.381], [-6.767, -1.703, 5.394], [-3.385, -8.468, 5.377], [-3.382, -5.062, 5.379], [-6.771, -5.063, 5.376], [-5.079, -5.05, 6.564], [-5.075, -8.46, 6.575], [-8.466, -8.474, 6.576], [-8.46, -5.07, 6.577], [-1.688, -1.716, 6.594], [-5.081, -1.705, 6.608], [-5.074, -6.732, 7.719], [-8.46, -6.771, 7.732], [-1.688, -0.012, 7.755], [-5.086, -0.006, 7.786], [-1.697, -3.406, 7.812], [-5.085, -3.396, 7.816], [-3.389, -6.741, 8.906], [-6.759, -6.766, 8.908], [-3.38, -0.005, 8.956], [-3.396, -10.151, 8.994], [-3.407, -3.408, 9.037], [-6.763, -3.407, 9.044], [-6.638, -8.432, 10.095], [-3.492, -8.381, 10.113], [-3.315, -1.677, 10.215], [-6.878, -5.177, 10.235], [-3.299, -5.144, 10.242], [-6.9, -1.692, 10.247], [-8.466, -9.841, 11.707], [-5.18, -3.49, 11.796], [-5.096, -7.392, 12.27], [-1.842, -1.749, 12.63], [-8.446, -5.549, 12.658], [-3.83, -9.649, 13.537], [-7.364, -8.212, 13.822], [-5.236, -0.716, 15.173], [-3.939, -3.987, 15.143], [-2.945, -7.448, 15.304], [-7.504, -3.216, 15.614], [-6.357, -6.4, 15.721], [-5.482, -9.804, 15.725], [-7.752, -8.64, 18.188], [-2.132, -5.227, 18.101], [-3.246, -1.862, 18.092], [-4.405, -7.723, 18.408], [-5.561, -4.366, 18.407], [-6.676, -1.039, 18.432]]}, "structure_relaxed_in_r2scan": {"lattice_angstrom": [[-6.769, 0.0, 0.0], [-3.384, -10.154, 0.0], [-3.13, -2.703, 36.786]], "species": ["Tm", "Tm", "Tm", "Tm", "Tm", "Tm", "As", "Tm", "Tm", "Tm", "Tm", "Tm", "As", "As", "As", "As", "As", "As", "B", "B", "B", "B", "B", "B", "As", "As", "As", "As", "As", "As", "B", "B", "B", "B", "B", "B", "As", "As", "As", "As", "As", "As", "B", "B", "B", "B", "B", "B", "As", "As", "As", "As", "As", "As", "B", "B", "B", "B", "B", "B", "As", "As", "As", "As", "As", "As", "B", "B", "B", "B", "B", "B", "As", "As", "As", "As", "As", "As", "B", "B", "B", "B", "B", "B", "As", "As", "As", "As", "As", "As", "B", "B", "B", "B", "B", "B", "As", "As", "As", "As", "As", "As", "B", "B", "B", "B", "B", "B", "As", "As", "As", "As", "As", "As", "B", "B", "B", "B", "B", "B", "As", "As", "As", "As", "As", "As", "Tm", "Tm", "Tm", "Tm", "Tm", "As", "As", "Tm", "Tm", "Tm", "Tm", "Tm", "Tm", "Tm", "Tm", "Tm", "Tm", "Tm", "Tm"], "cartesian_positions_angstrom": [[-2.284, -7.006, -16.407], [-3.823, -3.781, -16.377], [-5.1, -0.432, -16.205], [-5.706, -6.543, -15.874], [-5.158, -10.105, -15.929], [-7.32, -3.236, -15.86], [-3.372, -8.562, -14.338], [-7.357, -8.542, -13.455], [-3.342, -1.931, -13.356], [-3.34, -5.746, -13.264], [-6.742, -1.072, -13.04], [-6.754, -4.988, -12.815], [-5.005, -3.369, -11.476], [-1.712, -3.288, -11.477], [-5.193, -9.911, -11.413], [-8.42, -6.892, -11.383], [-5.133, -7.022, -11.424], [-8.37, -10.085, -11.34], [-6.752, -3.387, -10.259], [-3.396, -10.135, -10.244], [-3.391, -6.792, -10.234], [-3.366, -3.341, -10.198], [-6.763, -6.773, -10.158], [-6.756, -10.133, -10.095], [-3.385, -5.076, -9.035], [-6.772, -1.684, -9.032], [-6.758, -5.06, -9.0], [-3.384, -8.462, -8.992], [-3.369, -1.692, -8.956], [-6.773, -8.447, -8.911], [-1.694, -5.075, -7.811], [-5.066, -5.062, -7.805], [-5.084, -1.687, -7.798], [-1.675, -1.7, -7.787], [-5.064, -8.454, -7.769], [-8.476, -8.456, -7.765], [-5.078, -3.379, -6.595], [-1.688, -3.39, -6.594], [-5.067, -6.754, -6.589], [-1.68, -0.004, -6.585], [-8.468, -6.757, -6.588], [-5.084, -0.003, -6.584], [-6.767, -6.764, -5.395], [-6.768, -3.39, -5.391], [-3.383, -6.756, -5.384], [-3.383, -3.38, -5.394], [-3.382, -0.003, -5.393], [-6.767, -0.001, -5.38], [-6.768, -5.077, -4.191], [-6.769, -1.696, -4.19], [-3.385, -5.07, -4.189], [-3.384, -1.692, -4.192], [-6.768, -8.46, -4.196], [-3.384, -8.457, -4.19], [-5.077, -8.461, -2.992], [-5.077, -5.077, -2.992], [-8.461, -8.461, -2.992], [-8.461, -5.077, -2.992], [-1.692, -1.692, -2.992], [-5.077, -1.692, -2.992], [-5.077, -6.769, -1.795], [-5.077, -3.384, -1.795], [-8.461, -6.769, -1.795], [-1.692, -3.384, -1.795], [-5.077, -10.154, -1.795], [-8.461, -10.154, -1.795], [-6.769, 0.0, -0.598], [-3.384, -6.769, -0.598], [-3.384, 0.0, -0.598], [-6.769, -6.769, -0.598], [-6.769, -3.384, -0.598], [-3.384, -3.384, -0.598], [-3.384, -8.461, 0.598], [-3.384, -5.077, 0.598], [-6.769, -8.461, 0.598], [-6.769, -5.077, 0.598], [-6.769, -1.692, 0.598], [-3.384, -1.692, 0.598], [-5.077, -1.692, 1.795], [-8.461, -8.461, 1.795], [-1.692, -1.692, 1.795], [-5.077, -8.461, 1.795], [-5.077, -5.077, 1.795], [-8.461, -5.077, 1.795], [-5.077, 0.0, 2.992], [-8.461, -6.769, 2.992], [-1.692, 0.0, 2.992], [-5.077, -6.769, 2.992], [-5.077, -3.384, 2.992], [-1.692, -3.384, 2.992], [-3.383, -3.378, 4.192], [-3.383, -0.004, 4.198], [-6.77, -3.379, 4.189], [-6.771, -0.003, 4.197], [-3.384, -6.765, 4.194], [-6.771, -6.765, 4.196], [-3.382, -1.698, 5.411], [-6.77, -8.465, 5.391], [-6.768, -1.699, 5.406], [-3.385, -8.463, 5.388], [-3.383, -5.061, 5.388], [-6.772, -5.059, 5.387], [-5.079, -5.054, 6.575], [-5.076, -8.458, 6.591], [-8.465, -8.461, 6.585], [-8.462, -5.058, 6.596], [-1.687, -1.705, 6.626], [-5.077, -1.697, 6.612], [-5.079, -6.739, 7.747], [-8.462, -6.755, 7.752], [-1.687, -0.002, 7.8], [-5.083, 0.004, 7.795], [-1.691, -3.395, 7.862], [-5.077, -3.392, 7.82], [-3.386, -6.734, 8.929], [-6.771, -6.753, 8.94], [-3.387, 0.014, 8.997], [-3.384, -10.148, 9.028], [-3.412, -3.395, 9.08], [-6.743, -3.398, 9.077], [-6.684, -8.411, 10.129], [-3.448, -8.374, 10.129], [-3.35, -1.651, 10.251], [-6.815, -5.159, 10.26], [-3.336, -5.145, 10.268], [-6.848, -1.693, 10.275], [-8.51, -9.9, 11.619], [-5.098, -3.454, 11.661], [-5.085, -7.448, 12.209], [-1.786, -1.816, 12.481], [-8.427, -5.534, 12.535], [-3.846, -9.728, 13.426], [-7.378, -8.279, 13.752], [-5.24, -0.734, 15.054], [-3.994, -4.043, 14.943], [-3.0, -7.439, 15.086], [-7.56, -3.243, 15.4], [-6.392, -6.442, 15.605], [-5.445, -9.831, 15.618], [-7.748, -8.658, 17.851], [-2.134, -5.251, 17.77], [-3.242, -1.867, 17.792], [-4.34, -7.74, 18.079], [-5.514, -4.359, 18.056], [-6.613, -1.042, 18.197]]}}], "notes_on_the_results": {"notes": ["in cell 1 the two interfaces together are rich in the semiconductor's anions, as the search could choose among a face's endings and add atoms; a real contact with fewer to draw on could have another barrier", "the chemical potentials given are in the middle of the range that the two crystals allow; the search could add or remove atoms at those, as if from a reservoir, and the interface energy includes what that gained; had the two crystals been their only source, with pure elements left over, the same cells would give about −1.2 J/m², or less if those elements reacted in turn", "in its cell the two crystals have mixed, so the interface isn't abrupt: the barrier there is that of the mixed layer found, and not of the contact's own crystal and face, and the interface energy includes the heat of that reaction, as far as this thin cell and short search let it go", "the learned potential has this contact's own cell up to 4% from r²SCAN's, so its choice of cells, and the strain energy that the interface energy rests on, are less sure"]}, "run_times": ["structure search with the learned potential PET-MAD (145 atoms): 935 s on 16 vCPUs (AMD EPYC).", "r²SCAN relaxation in our DFT code (145 atoms): 180 s on 16 vCPUs (Intel Xeon).", "r²SCAN single point in our DFT code (145 atoms): 847 s on 16 vCPUs (AMD EPYC)."]}